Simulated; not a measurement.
{"formula": "C29H29NO8S2", "space_group": "P1", "property": "effective masses", "method": {"name": "r²SCAN+rVV10 without spin–orbit coupling or phonons, as the bare bands' conductivity masses, averaged over each edge's carriers at 300 K", "program": "The DFT code and BoltzTraP2 26.3.1"}, "notes": ["A carrier's mass is the harmonic mean over directions.", "The distance to the next band is the least at one k-point, among the states within 0.1 eV of the edge.", "A density-of-states mass gives the effective density of states at 300 K, and can lie under the conductivity mass where a band isn't parabolic.", "Values are capped at 50 mₑ. A heavier mass is only rough, and the interpolation's noise can make it far too light.", "Coordinates of k are in the reciprocal axes of the conventional cell.", "The remaining notes are on the crystal's structure and ground state.", "In a crystal of molecules, the gap in r²SCAN+rVV10 was typically 35 to 45% narrower than by G₀W₀ in our tests."], "caution": "Some of these results are doubtful; see the notes after them.", "structure": {"cell": {"a": 7.772, "b": 8.438, "c": 11.067, "alpha": 83.74, "beta": 78.53, "gamma": 71.53}, "sites": [["C", "1a", 0, 0, 0], ["C", "1a", 0.0012, 0.0932, 0.444], ["C", "1a", 0.0232, 0.5591, 0.5764], ["C", "1a", 0.0301, 0.6069, 0.691], ["C", "1a", 0.0832, 0.9672, 0.2352], ["C", "1a", 0.1067, 0.0911, 0.0268], ["C", "1a", 0.1276, 0.9501, 0.3631], ["C", "1a", 0.1396, 0.4046, 0.5353], ["C", "1a", 0.149, 0.073, 0.1445], ["C", "1a", 0.152, 0.5036, 0.7651], ["C", "1a", 0.1626, 0.5575, 0.8872], ["C", "1a", 0.2592, 0.2979, 0.6084], ["C", "1a", 0.2649, 0.3484, 0.7223], ["C", "1a", 0.3933, 0.8069, 0.6258], ["C", "1a", 0.4127, 0.8807, 0.7382], ["C", "1a", 0.5371, 0.7191, 0.1491], ["C", "1a", 0.5407, 0.4257, 0.1283], ["C", "1a", 0.534, 0.5566, 0.5202], ["C", "1a", 0.5851, 0.5687, 0.0746], ["C", "1a", 0.5873, 0.2828, 0.0629], ["C", "1a", 0.675, 0.5671, 0.9518], ["C", "1a", 0.6787, 0.2842, 0.9409], ["C", "1a", 0.6797, 0.2624, 0.4389], ["C", "1a", 0.6894, 0.4002, 0.5135], ["C", "1a", 0.7228, 0.4255, 0.8845], ["C", "1a", 0.7996, 0.092, 0.4667], ["C", "1a", 0.8044, 0.3645, 0.3867], ["C", "1a", 0.9353, 0.8919, 0.0867], ["C", "1a", 0.9761, 0.8776, 0.2048], ["H", "1a", 0.0442, 0.0793, 0.5343], ["H", "1a", 0.072, 0.5117, 0.962], ["H", "1a", 0.1191, 0.6933, 0.8895], ["H", "1a", 0.1135, 0.833, 0.4099], ["H", "1a", 0.1558, 0.1735, 0.956], ["H", "1a", 0.235, 0.141, 0.1663], ["H", "1a", 0.2695, 0.9482, 0.3589], ["H", "1a", 0.3022, 0.5082, 0.9076], ["H", "1a", 0.2573, 0.7916, 0.6324], ["H", "1a", 0.304, 0.999, 0.7548], ["H", "1a", 0.3524, 0.1801, 0.5741], ["H", "1a", 0.3629, 0.2676, 0.7772], ["H", "1a", 0.3992, 0.7978, 0.8201], ["H", "1a", 0.4169, 0.7242, 0.2203], ["H", "1a", 0.4222, 0.8808, 0.5412], ["H", "1a", 0.5125, 0.8342, 0.0912], ["H", "1a", 0.4671, 0.4278, 0.2223], ["H", "1a", 0.5457, 0.9035, 0.7258], ["H", "1a", 0.5537, 0.1721, 0.1053], ["H", "1a", 0.5528, 0.2775, 0.4066], ["H", "1a", 0.6498, 0.7126, 0.1972], ["H", "1a", 0.7059, 0.6789, 0.9085], ["H", "1a", 0.7586, 0.3637, 0.5922], ["H", "1a", 0.7776, 0.4554, 0.3107], ["H", "1a", 0.7923, 0.4249, 0.7894], ["H", "1a", 0.8541, 0.8213, 0.0622], ["H", "1a", 0.9276, 0.7927, 0.2736], ["H", "1a", 0.9326, 0.6438, 0.5187], ["H", "1a", 0.942, 0.7288, 0.7219], ["O", "1a", 0.0999, 0.5009, 0.3088], ["O", "1a", 0.3235, 0.2226, 0.3514], ["O", "1a", 0.4317, 0.604, 0.4451], ["O", "1a", 0.5287, 0.6425, 0.6162], ["O", "1a", 0.6471, 0.992, 0.9175], ["O", "1a", 0.7528, 0.9674, 0.4937], ["O", "1a", 0.7697, 0.1372, 0.7294], ["O", "1a", 0.9633, 0.0187, 0.8788], ["N", "1a", 0.9914, 0.2594, 0.384], ["S", "1a", 0.1499, 0.3497, 0.3844], ["S", "1a", 0.7515, 0.1015, 0.8601]], "relaxed_in": "r²SCAN+rVV10", "starting_structure": "a measured one from the Crystallography Open Database"}, "values": {"electron_mass_mₑ": 37, "electron_masses_by_direction_mₑ": {"at 25° from [1−1−1]": 17, "at 5° from [101]": "over 50", "at 18° from [11−1]": "over 50"}, "electron_density_of_states_mass_mₑ": 14, "effective_density_of_conduction_states_at_300_K_per_cm3": 1.4e+21, "conduction_bottom_at": "zone-boundary point k = (0, 0, 0.5)", "distance_to_the_next_conduction_band_eV": 0.03, "hole_mass_mₑ": 24, "hole_masses_by_direction_mₑ": {"at 15° from b": 14, "at 19° from [1−11]": 28, "at 8° from [10−1]": "over 50"}, "hole_density_of_states_mass_mₑ": 12, "effective_density_of_valence_states_at_300_K_per_cm3": 1e+21, "valence_top_at": "zone-boundary point k = (0, 0, 0.5)", "distance_to_the_next_valence_band_eV": 0.0}, "ground_state": {"method": "r²SCAN+rVV10", "program": "dft", "energy_above_hull_meV_per_atom": 226, "magnetic_order": "none"}, "notes_on_the_results": {"notes": ["Electrons, whose edge lies at the zone-boundary point k = (0, 0, 0.5): 17.1 mₑ at 25° from [1−1−1], 74 at 5° from [101] and 110 at 18° from [11−1], with a harmonic mean of 37.1. Their density-of-states mass, with all bands and valleys, is 14.5 mₑ. At the edge's own wavevector, the next band lies 0.10 eV higher. Among the states within 0.1 eV of the edge, that vertical distance falls to about 0.03 eV.", "Holes, whose edge lies at the zone-boundary point k = (0, 0, 0.5): 14.0 mₑ at 15° from b, 27.8 at 19° from [1−11] and 54 at 8° from [10−1], with a harmonic mean of 23.8. Their density-of-states mass, with all bands and valleys, is 11.7 mₑ. At the edge's own wavevector, the next band lies 0.09 eV lower. Among the states within 0.1 eV of the edge, that vertical distance falls to zero.", "HSE06 puts the conduction bottom at zone-boundary point k = (0, 0.5, 0), so the electrons' masses may differ from these.", "HSE06 puts the valence top at zone-boundary point k = (0, 0.5, 0), so the holes' masses may differ from these.", "A check of the slopes at some points suggests that the interpolation makes the holes about 10% too heavy.", "The remaining notes are on the crystal's structure and ground state.", "The crystal's relaxation moved far from the starting structure.", "Its volume ends 7% smaller than in the measured structure from which it began. The calculation leaves out thermal and zero-point expansion."], "on_the_method": {"known_error": "We have no test on crystals of molecules or on bands as narrow as its electrons' and holes', whose masses depend strongly on the functional, and whose real carriers often hop as small polarons."}}, "run_times": {"this_property": ["r²SCAN+rVV10 single point with band energies, 4 runs (69 atoms, 18 k-points): from 33 s (bands at 46 k-points) to 2.2 min (bands at 320 k-points) on 16 vCPUs, summing to 6.4 min.", "BoltzTraP2, band interpolation and Boltzmann transport (69 atoms, 7 bands, 125 irreducible k-points): 2 s on 4 vCPUs (AMD EPYC).", "Together these used 1.7 vCPU-hours."]}}